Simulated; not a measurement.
{"fragment": "Pt(cod)", "formula": "PtC8H12", "abbreviations": {"cod": "1,5-cyclooctadiene, C8H12"}, "face": "Pt(111)", "about": "Part of a network of reactions for the thermal atomic layer deposition of Pt on itself. The slab was cut from the crystal at rev-vdW-DF2's lattice (a = 3.954 Å), and is 6.8 Å thick, with its lowest 50% of atoms held. In rev-vdW-DF2's tests of this slab with Cl, CO and an adatom, a finer k-mesh than the energies' moved an energy of adsorption by up to 0.02 eV (1.5%), a wider cell (where the site was the same) by 0.03 eV (1.7%), and more held layers by 0.04 eV (2.7%), where the percentages are of those energies' mean size.", "method": "Plane-wave PAW DFT. rev-vdW-DF2 made the structures and vibrations, from starts that learned potentials proposed, and r²SCAN+rVV10, optB88-vdW and RPBE are single points on those structures. optB88-vdW is close kin to rev-vdW-DF2, so their agreement shows little, and RPBE has no dispersion, so it binds large fragments too weakly. A star marks what is adsorbed. Each fragment is alone in its cell on a clean face, where a film that grows is crowded and rough. Energies are electronic, with no zero-point energy unless they say so. The slab is Pt76, with its lowest 38 atoms held, in a cell of 1.29 nm² by 25 Å, with a dipole correction. Its k-mesh is 2×2 shifted for structures and 3×3 shifted for energies, which are extrapolated from a Gaussian smearing of 0.2 eV. Each energy had a search for lower electronic states. rev-vdW-DF2's also tested for a magnet, and the other methods have spin only where it found one. Free molecules and solids were relaxed in rev-vdW-DF2 too, in cells and meshes of their own, and each method has one cutoff for them and the slab. Atoms count as bonded within 1.22 times the sum of their covalent radii plus 0.1 Å, and hollows of different stacking aren't told apart. Wavenumbers are with the slab held still, so by the reduced mass the stretch of a bond to one of its atoms is too low, by up to about half where that atom is much the lighter.", "search": "The learned potential PET-MAD relaxed 112 starts, which were made by docking it at random sites. It then tried 96 changes to the lowest. Another learned potential relaxed 144 more starts. DFT relaxed 5 of the proposed structures.", "known_errors": ["Against 9 binding energies of H, O and small molecules on Ru, Rh and Ir, derived from measurements, the mean absolute error was 0.33 eV (29% of the mean size) in rev-vdW-DF2, 0.49 (43%) in r²SCAN+rVV10, 0.33 (29%) in optB88-vdW and 0.29 (25%) in RPBE. In rev-vdW-DF2, all of them were too strong. RPBE's error is mostly that of NH₃ and two alkanes, which it binds too weakly or not at all. In rev-vdW-DF2, 7 differences between them of over 0.2 eV (0.61 on average) were 25% off, and 100% had the right sign. So rev-vdW-DF2 missed our pass mark (0.2 eV and 25%, with differences under 50% off and 85% right in sign). Trends between faces are barely tested. No measured case had a halogen, a precursor or a large ligand, or was on Mo or a compound.", "In all 26 whole reactions that were checked against tabulated enthalpies (of metal halides, carbonyls and RuO₄), all four methods put the way from the gaseous precursor to the film too far uphill, by a mean 1.6 to 1.9 eV a molecule (47% to 57% of the mean size). Their spread doesn't show this error, and how it's shared among the steps is unknown.", "A random 75 early fragments were searched again, about three times as hard and from another seed. In rev-vdW-DF2 that found a state over 0.1 eV lower (3% of a mean formation energy) in 6 of them, by at most 0.8 eV. The larger ones among them had had about 50 to 65 starts on PET-MAD, where later ones have 112."], "first_starts_that_became_something_else_on_PET-MAD": {"Pt([CH]1[CH2][CH2][CH]2[CH][CH2][CH2][CH]12)*": 8, "Pt(cyclo[CCH2CH2CHCHCH2CH2CH])* + H*": 4, "PtH(cyclo[CH2CH2CHCHCH2CHCHCH])*": 4, "Pt(cyclo[CCH2CH2CHCH2CH2CH2CH])*": 1}, "formation_energy_eV": {"reaction": "Pt(solid) + 8 CH4(g) → Pt(cod)* + 10 H2(g)", "rev-vdW-DF2": 6.01, "r²SCAN+rVV10": 6.68, "optB88-vdW": 5.93, "RPBE": 8.26, "range": "2.33 eV, 35% of their mean size (0.75 eV without RPBE)", "signs": "agree"}, "in_rev-vdW-DF2": {"bonded": "Pt to 3 Pt", "bonds_to_the_slab_Å": {"Pt1–Pt(s)": [2.58, 2.58, 2.81]}, "own_bonds_Å": {"Pt1–C2": 2.19, "Pt1–C4": 2.19, "C2–C4": 1.41, "C4–C6": 1.52, "C6–C9": 1.54, "Pt1–C12": 2.18, "C9–C12": 1.51, "Pt1–C14": 2.2, "C12–C14": 1.41, "C14–C16": 1.52, "C2–C19": 1.51, "C16–C19": 1.55}, "bader_charge_e": 0.5, "bader_charges_e": {"Pt1": 0.23, "C2": -0.06, "C4": -0.07, "C6": 0.05, "C9": 0.06, "C12": -0.06, "C14": -0.06, "C16": 0.05, "C19": 0.05}, "work_function_eV": {"clean": 5.95, "with_it": 4.45}, "d_band_centre_of_the_bonded_atoms_when_clean_eV": -2.18, "largest_move_of_a_slab_atom_Å": 0.06, "wavenumbers_cm-1": "33 48 56 60 98 109 168 174 225 246 304 315 359 426 444 488 541 668 679 762 781 812 827 852 854 881 953 961 975 980 990 1055 1069 1145 1160 1171 1208 1214 1226 1283 1290 1322 1327 1360 1363 1411 1420 1438 1461 1464 1471 2907 2909 2950 2958 2965 2968 2988 2989 2998 3006 3025 3034", "poses_and_their_eV_above_it_on_the_structures_mesh": [["Pt to 3 Pt", 0.0], ["Pt to 3 Pt; C to 1 Pt", 0.47]], "structure_Å": "Pt1 0.00 0.00 2.07; C2 -1.75 -0.35 3.34; H3 -2.62 -0.23 2.68; C4 -1.11 0.83 3.77; H5 -1.52 1.77 3.39; C6 -0.25 0.93 5.02; H7 -0.40 1.92 5.48; H8 -0.58 0.19 5.76; C9 1.25 0.76 4.71; H10 1.81 0.47 5.62; H11 1.67 1.72 4.39; C12 1.53 -0.24 3.61; H13 2.48 -0.11 3.09; C14 0.89 -1.48 3.44; H15 1.38 -2.20 2.77; C16 -0.16 -2.07 4.38; H17 -0.05 -3.16 4.38; H18 0.04 -1.73 5.40; C19 -1.60 -1.72 3.96; H20 -1.94 -2.45 3.20; H21 -2.29 -1.82 4.82; Pt(s) 1.55 -0.08 0.01; Pt(s) -0.77 -1.76 0.02; Pt(s) -1.13 1.09 0.02"}, "run_times": ["a search for a fragment's poses with the learned potential PET-MAD (97 atoms): 759 s on 16 vCPUs (Intel Xeon).", "relaxations with a learned potential, and not DFT (97 atoms): 27 s on one shared H100.", "rev-vdW-DF2 relaxation of a slab, 6 runs (76 to 97 atoms): 85 to 1,204 s each on 16 vCPUs (AMD EPYC, Intel Xeon).", "rev-vdW-DF2 single point on a slab, with a search for lower electronic states, 3 runs (76 to 97 atoms): 26 to 550 s each on 16 vCPUs (AMD EPYC).", "r²SCAN+rVV10 single point on a slab, with a search for lower electronic states, 2 runs (76 to 97 atoms): 201 to 920 s each on 16 vCPUs (AMD EPYC, Intel Xeon).", "optB88-vdW single point on a slab, with a search for lower electronic states, 2 runs (76 to 97 atoms): 106 to 332 s each on 16 vCPUs (AMD EPYC, Intel Xeon).", "RPBE single point on a slab, with a search for lower electronic states, 2 runs (76 to 97 atoms): 88 to 138 s each on 16 vCPUs (Intel Xeon).", "rev-vdW-DF2 force constants of an adsorbate by finite differences in the DFT code, 4 runs (97 atoms): 706 to 1,633 s each on 16 vCPUs (AMD EPYC, Intel Xeon)."]}